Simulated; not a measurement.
{"formula": "HfCuGa2", "space_group": "Cmcm", "property": "Bader charges", "method": {"name": "r²SCAN, with Bader's analysis of the density", "program": "our DFT code", "known_error": "In our tests on over 100 crystals, our DFT code's and VASP's mean charges of an element differed by 0.01 e in the median, and by about 0.3 e at most, in perchlorates, where our DFT code's match a calculation with all the electrons."}, "notes": ["A Bader charge is not an oxidation state: in a salt it's usually smaller, and in an alloy it also counts how the atoms share the space.", "Our own script averages the atoms' charges, and gives any maximum of the density on a bond between two like atoms of a non-metal or metalloid to those atoms.", "Electrons between the atoms, as in an electride, count as an atom's unless the density has a maximum there.", "The values leave out spin–orbit coupling."], "values": {"mean_charges_e": {"Hf": 1.47, "Cu": -0.57, "Ga": -0.45}, "mean_basin_volumes_Å3": {"Hf": 15.1, "Cu": 14.4, "Ga": 16.5}}, "structure": {"cell": {"a": 3.978, "b": 9.896, "c": 6.358}, "sites": [["Hf", "4c", 0, 0.0733, 0.25], ["Cu", "4c", 0, 0.7879, 0.25], ["Ga", "8f", 0, 0.3752, 0.0519]], "relaxed_in": "r²SCAN", "starting_structure": "a calculated one from the Alexandria database"}, "ground_state": {"method": "r²SCAN", "program": "our DFT code", "energy_above_hull_meV_per_atom": 48, "magnetic_order": "none"}, "notes_on_the_results": {"notes": ["The remaining notes are on the crystal's structure and ground state.", "Another structure of this formula, one from OQMD in space group P4/mmm, lies 39 meV per atom below the crystal."]}, "run_times": {"this_property": ["Our DFT code, r²SCAN single point with Bader charges (8 atoms, 750 k-points): 67 s on 4 vCPUs (Intel Xeon)."]}}